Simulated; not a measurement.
{"formula": "NbV2Fe3", "space_group": "P4/mmm", "property": "magnetocrystalline anisotropy and orbital moments", "method": {"name": "r²SCAN with spin–orbit coupling, in the projected form, by second variation, summed by tetrahedra", "program": "dft", "known_error": "On 20 ferromagnetic metals in our tests, given their measured structures and orders, it had the measured easy direction for 16 and the anisotropy constant within a factor of two for 10, but another order can reverse its sign. r²SCAN has no unique form for spins that can tilt. On 60 random magnets with small cells, in the DFT code but with smearing, older PAW data and coarser k-meshes, the spin–orbit part in its multicollinear form, which we trust less, differed from the projected form's by a median of 21%, and had the other sign for 6. In the projected form, second variation came within 10% of self-consistent runs for 56 of the 58 of those that had both."}, "notes": ["The anisotropy is for 0 K, and includes the dipolar energy. We haven't tested the orbital moments against measurements.", "The remaining notes are on the crystal's structure and ground state.", "r²SCAN puts the magnetic metals Cr, Fe and Co too low in energy beside many of their compounds, so one that has been made can seem unstable, most of all where that element is among its competing phases.", "r²SCAN can give a metal moments that are too large, or that the real one lacks, and can choose the wrong order."], "structure": {"cell": {"a": 2.958, "c": 9.118}, "sites": [["Nb", "1a", 0, 0, 0], ["V", "2g", 0, 0, 0.3393], ["Fe", "1d", 0.5, 0.5, 0.5], ["Fe", "2h", 0.5, 0.5, 0.1882]], "relaxed_in": "r²SCAN", "starting_structure": "a calculated one from the Alexandria database"}, "values": {"anisotropy_constant_MJ_per_m3": -0.11, "anisotropy_energy_meV_per_magnetic_atom": -0.011, "easy_plane_at_right_angles_to": "c", "direction_is_clear_of_the_k_point_error": true, "field_that_turns_it_out_of_the_plane_T": 0.65, "spin_magnetisation_T": 0.43, "orbital_moments_μB": {"spins along c": {"Nb": -0.01, "V": -0.023, "Fe1": 0.05, "Fe2": 0.048}, "spins along a": {"Nb": -0.009, "V": -0.026, "Fe1": 0.048, "Fe2": 0.05}}}, "ground_state": {"method": "r²SCAN", "program": "dft", "energy_above_hull_meV_per_atom": 88, "magnetic_order": "ferrimagnetic"}, "notes_on_the_results": {"notes": ["In the calculated order, spins are opposed in all of the Fe2–V pairs at 2.51 Å and in all of the Fe1–V pairs at 2.55 Å. An element's sites are numbered as they come in the structure. The real crystal's pattern can be another.", "Spin–orbit coupling is added to the collinear state by second variation. In r²SCAN the spin moments within atomic spheres are Nb −0.24, V −1.33, Fe1 2.38, Fe2 2.24 μB. The magnetic atoms are taken to be those of V, Fe1 and Fe2.", "The spins lie in the plane at right angles to c. Along c they cost 0.0113 meV per magnetic atom more, so K = −0.113 MJ/m³, to within about 0.030 from the k-points and how they are summed.", "In meV per magnetic atom, the energy along a less that along c is made of −0.0120 from spin–orbit coupling in second variation with smearing, +0.0001 from removing the smearing and +0.0007 from the dipolar fields between the atoms (without a sample's shape). Half the change in each element's spin–orbit energy is Nb +0.0062, V −0.0016, Fe −0.0166. That splits what two elements cause together equally between them, and would add up to the first part if second order were exact.", "Orbital moments are means over a site's atoms, projected on orthogonalised (Löwdin) atomic orbitals, in second variation, and positive where parallel to the atom's spin.", "As a magnet it has no easy axis, and so no magnetic hardness.", "The dipolar part is summed over the spin density of the run without spin–orbit coupling. It leaves out each atom's field on itself, taking an atom to be all the points that lie nearest to it. With touching spheres as the atoms, it would be +0.0013 meV per magnetic atom, in place of +0.0007.", "In its projected form, r²SCAN sees the spin density only along the direction that is being tested, so a tilt of the spins away from that direction has no exchange field.", "The finest k-mesh has 3,888 points. The directions' energies are summed on it by tetrahedra, which have no smearing but converge more slowly with the k-mesh. The density, the spin and orbital moments and the elements' shares have a Gaussian smearing of 0.1 eV. The PAW data and the cutoff, of 561 eV, are the defaults of the DFT code."]}, "run_times": {"this_property": ["r²SCAN single point (6 atoms, 486 k-points, spin-polarised): 16 s on 4 vCPUs (Intel Xeon).", "NumPy and SciPy, dipolar sum over the spin density: 3 s on 4 vCPUs (Intel Xeon).", "r²SCAN single point with force-theorem magnetic anisotropy, continued from the converged state (6 atoms, 486 k-points, 3,888-point k-mesh for the non-self-consistent bands, spin-polarised): 2.0 min on 4 vCPUs (Intel Xeon).", "Together these used 9.4 vCPU-minutes."]}}